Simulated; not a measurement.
{"property": "energy of a planar fault", "host": "GaP", "host_structure": "zinc-blende", "fault": "antiphase boundary on (1 1 0)", "condition": "+2% of biaxial strain", "series": ["The antiphase boundary on (1 1 0) in zinc-blende GaP, by biaxial strain"], "definition": "The energy is the excess over the perfect crystal, for each unit of the fault's area. The two elements change places across the boundary, so that as built like atoms bond, as many of each. As it relaxed, its two sides moved 0.4 Å sideways from the ideal structure's. The strain lies in the fault's plane, and the crystal is free along the normal.", "method": "r²SCAN, with plane waves and PAW, in a periodic cell of 60 atoms with no vacuum, and two boundaries in its 57 Å. Its structure was searched for in the unstrained neutral crystal. The learned potential PET-MAD relaxed 4 shaken starts, and 4 in cells doubled in the plane. r²SCAN relaxed the ideal structure, the potential's lowest and a shake of the best, with the atoms and the cell's third vector free. No atom was added or removed. The best was then shaken and relaxed again with the biaxial strain, so a quite different form that this favours would be missed. The plane waves faded out smoothly about a cutoff of 360 eV, with Gaussian smearing of 0.01 eV, and energies are taken to zero width. It was relaxed on 7×5×1 k-points, and its energy is on 12×8×1. The DFT code's search for lower electronic states ran on each final structure, and included magnetic ones. HSE06, PBEsol and LDA repeated it as single points on r²SCAN's structures, at 300, 300 and 300 eV. The structures were scaled by 0.998 for PBEsol and 0.989 for LDA, which brings the pure host to that functional's own volume. HSE06 took the coarser mesh, and its energies add r²SCAN's change from that to the finer one. TASK gave band edges alone. There is no spin–orbit coupling, and no vibration or temperature. Neighbours are listed out to 2.88 Å, or to 1.22 times the nearest one's distance if that is more.", "known_errors": "Boundaries of this sort haven't been checked against measurements. Cells half as long again moved 14 faults' energies by 1.2 mJ/m² (0.5%) on average, and at most by 9 (2.5%). A search with about three times the starts changed none of 19 boundaries drawn at random. The effect of strain or of carriers hasn't been checked against measurements.", "fault_energy_mJ_per_m2": {"r2SCAN": 547, "HSE06": 557, "PBEsol": 473, "LDA": 474}, "agreement": "The methods agree on the sign. They span 84, or 16% of their mean size.", "band_edges": {"about": "These are one-electron levels of the repeated cell, with no exciton. Each shift is from the perfect crystal's edge, aligned by the atoms' potentials midway between faults, and a narrowing over the gap means that the bands overlap. r²SCAN looked for the edges at the crystal's valleys and along lines of the plane's zone, and the other functionals took its best k-points, which are in the cell's first two reciprocal vectors. A share is a level's within 4 Å of a fault's middle, where 27% of the atoms lie. A level that the fault binds weakly or repels depends on the faults' spacing. A shift away from the gap comes from the repetition, and a lone fault has none. Against 12 measured falls of an exciton's energy at stacking faults, HSE06's narrowing had a median error of 23% (0.03 eV). It was within 15% for six of seven faults in 4H-SiC and 78% too large for the (4,1) fault, and 31 to 52% too small in GaN, ZnO and GaAs. Other boundaries' levels weren't checked. Cells half as long again moved five narrowings by 0.02 eV (14%) on average, and more than doubled 3C-SiC's, which is polar.", "HSE06": {"perfect_gap_eV": 2.118, "narrowing_eV": 0.568, "last_filled_level": {"shift_eV": 0.372, "share_near_a_fault": 0.57, "k_in_the_plane": [0.0, 0.0]}, "first_empty_level": {"shift_eV": -0.197, "share_near_a_fault": 0.65, "k_in_the_plane": [0.0, 0.5]}}, "r2SCAN": {"perfect_gap_eV": 1.657, "narrowing_eV": 0.51, "last_filled_level": {"shift_eV": 0.342, "share_near_a_fault": 0.55, "k_in_the_plane": [0.0, 0.0]}, "first_empty_level": {"shift_eV": -0.168, "share_near_a_fault": 0.61, "k_in_the_plane": [0.0, 0.5]}}, "TASK": {"perfect_gap_eV": 2.242, "narrowing_eV": 0.596, "last_filled_level": {"shift_eV": 0.429, "share_near_a_fault": 0.6, "k_in_the_plane": [0.0, 0.0]}, "first_empty_level": {"shift_eV": -0.167, "share_near_a_fault": 0.63, "k_in_the_plane": [0.0, 0.5]}}, "agreement_on_the_narrowing": "The methods agree on the sign. They span 0.086, or 15% of their mean size."}, "at_the_fault_r2SCAN": {"energy_for_each_cell_of_the_plane_meV": 747.2, "area_of_that_cell_ang2": 21.87, "on_the_coarser_mesh_mJ_per_m2": 547, "expansion_along_the_normal_ang": 0.024, "nearest_inequivalent_atoms": [{"element": "Ga", "height_ang": -4.81, "neighbours_ang": "1 P at 2.358, 1 P at 2.368, 2 P at 2.397", "bader_charge_e": 0.92}, {"element": "P", "height_ang": -4.76, "neighbours_ang": "2 Ga at 2.383, 2 Ga at 2.397", "bader_charge_e": -0.92}, {"element": "P", "height_ang": -2.91, "neighbours_ang": "1 Ga at 2.358, 1 Ga at 2.368, 2 Ga at 2.393", "bader_charge_e": -0.92}, {"element": "Ga", "height_ang": -2.85, "neighbours_ang": "1 P at 2.385, 2 P at 2.393, 1 P at 2.409", "bader_charge_e": 0.91}, {"element": "P", "height_ang": -0.96, "neighbours_ang": "1 P at 2.226, 1 Ga at 2.409, 2 Ga at 2.427", "bader_charge_e": -0.62}, {"element": "Ga", "height_ang": -0.92, "neighbours_ang": "1 P at 2.368, 2 P at 2.427, 1 Ga at 2.429", "bader_charge_e": 0.64}]}, "perfect_crystal_r2SCAN": {"space_group": "F-43m (216)", "unstrained_cell_to_which_the_indices_refer": {"a_ang": 5.452, "b_ang": 5.452, "c_ang": 5.452, "alpha": 90.0, "beta": 90.0, "gamma": 90.0}, "bulk_modulus_at_fixed_shape_and_sites_GPa": 88, "unstrained_gap_eV": 1.85, "stress_xx_yy_zz_GPa_tension_positive": [4.1, 3.3, 0.0], "atoms": [{"element": "Ga", "neighbours_ang": "2 P at 2.373, 2 P at 2.397", "bader_charge_e": 0.92}, {"element": "P", "neighbours_ang": "2 Ga at 2.373, 2 Ga at 2.397", "bader_charge_e": -0.92}]}, "structure_r2SCAN": {"space_group": "Pmma (51)", "cell_ang": [[3.932, 0.0, 0.0], [0.0, 5.561, 0.0], [0.0, 0.0, 57.343]], "atoms_ang": ["Ga 1.966 2.988 0.933", "P 0.000 4.359 0.937", "Ga 0.000 0.207 2.849", "P 1.966 1.578 2.841", "Ga 1.966 2.988 4.747", "P 0.000 4.359 4.762", "Ga 0.000 0.209 6.677", "P 1.966 1.579 6.652", "Ga 1.966 2.990 8.554", "P 0.000 4.360 8.597", "Ga 0.000 0.229 10.506", "P 1.966 1.592 10.454", "Ga 1.966 2.882 12.440", "P 0.000 4.304 12.402", "P 0.000 -0.125 14.319", "Ga 1.966 1.298 14.281", "P 1.966 2.587 16.267", "Ga 0.000 3.951 16.215", "P 0.000 -0.180 18.124", "Ga 1.966 1.190 18.167", "P 1.966 2.601 20.069", "Ga 0.000 3.971 20.044", "P 0.000 -0.180 21.959", "Ga 1.966 1.192 21.974", "P 1.966 2.601 23.880", "Ga 0.000 3.972 23.872", "P 0.000 -0.180 25.785", "Ga 1.966 1.192 25.788", "P 1.966 2.601 27.696", "Ga 0.000 3.972 27.696", "P 0.000 -0.180 29.608", "Ga 1.966 1.192 29.604", "P 1.966 2.601 31.512", "Ga 0.000 3.972 31.520", "P 0.000 -0.180 33.434", "Ga 1.966 1.192 33.419", "P 1.966 2.601 35.324", "Ga 0.000 3.971 35.348", "P 0.000 -0.180 37.269", "Ga 1.966 1.190 37.225", "P 1.966 2.587 39.125", "Ga 0.000 3.951 39.177", "P 0.000 -0.125 41.074", "Ga 1.966 1.298 41.111", "Ga 1.966 2.882 42.953", "P 0.000 4.304 42.990", "Ga 0.000 0.229 44.887", "P 1.966 1.592 44.939", "Ga 1.966 2.990 46.838", "P 0.000 4.360 46.795", "Ga 0.000 0.209 48.716", "P 1.966 1.579 48.740", "Ga 1.966 2.988 50.645", "P 0.000 4.359 50.630", "Ga 0.000 0.207 52.544", "P 1.966 1.578 52.552", "Ga 1.966 2.988 54.459", "P 0.000 4.359 54.456", "Ga 0.000 0.207 56.368", "P 1.966 1.578 56.368"]}, "run_times": ["r²SCAN relaxation of the perfect crystal, in the DFT code (2 atoms): 7 s on 8 vCPUs (AMD EPYC).", "a search of a boundary's structures on the learned potential PET-MAD (60 atoms): 73 s on 16 vCPUs (AMD EPYC).", "r²SCAN relaxation of a fault, with single points of it and of the perfect crystal, in the DFT code (60 atoms): 436 s on 16 vCPUs (AMD EPYC).", "r²SCAN relaxation of a fault under its strain or carriers, with single points of it and of the perfect crystal, in the DFT code (60 atoms): 416 s on 16 vCPUs (AMD EPYC).", "HSE06 single points on r²SCAN's structures, in the DFT code (60 atoms): 1,305 s on 16 vCPUs (Intel Xeon).", "PBEsol search for the perfect crystal's volume, in the DFT code (2 atoms): 5 s on 8 vCPUs (AMD EPYC).", "PBEsol single points on r²SCAN's structures, in the DFT code (60 atoms): 130 s on 16 vCPUs (AMD EPYC).", "LDA search for the perfect crystal's volume, in the DFT code (2 atoms): 5 s on 8 vCPUs (AMD EPYC).", "LDA single points on r²SCAN's structures, in the DFT code (60 atoms): 96 s on 16 vCPUs (AMD EPYC).", "TASK single points on r²SCAN's structures, in the DFT code (60 atoms): 313 s on 16 vCPUs (AMD EPYC)."]}